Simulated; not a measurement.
{"formula": "MnF5", "space_group": "Pnma", "property": "orbital make-up of the electronic states", "method": {"name": "r²SCAN+U+rVV10 (U = 1.7 eV on Mn), with Löwdin's projections of the states", "program": "our DFT code", "known_error": "In our tests on eleven compounds of Cr to Ni, VASP's U, which acts on other orbitals than our DFT code's, gave the d states 1 to 9 points more of the valence edge, in one made the lowest empty state another band's, and moved the d states' centre up by up to 0.4 eV and the anion's p down by up to 0.6 in the five where those were compared, while another choice of orbitals often changes a share by 10 to 60% of itself."}, "notes": ["Our DFT code projects the states on free atoms' orbitals, made orthogonal by Löwdin's method, and our own script averages over energy, so counts and shares are approximate.", "A shell's centre is the mean energy of the middle 80% of its filled states, over all its element's atoms, and its marks are the means around their 10% and 90% points. Its count includes its share of the bonds, so a formally empty shell has one too.", "What a shell has below the lowest energy that is counted, as in the 2s bands of N, O and F, is left out, so its count can be short.", "Energies are from the valence-band top, and states are counted down to −12 eV. A shell may have gaps between its marks, so its centre is a mean and needn't be a level. Weight in a distant band can pull a mark far out, and the centre too.", "The U lowers the filled states of the shell that it acts on and raises the empty ones, so these figures depend on its size.", "The shares of the highest filled and the lowest empty state are means over any states that are degenerate with them. Those within 0.3 eV can differ, since a flatter band nearby can outweigh that state.", "The rest of the states lies in shells that aren't named, such as most elements' outer s, or in no orbital, as between the atoms. Most metals' empty p shells aren't projected on, so their neighbours' counts and shares take in part of that weight.", "The remaining notes are on the crystal's structure and ground state.", "In our tests on five chlorides and bromides, the gap in r²SCAN with a U was up to 1.5 eV too narrow. We have tested no fluoride, whose gap may be several eV too narrow.", "r²SCAN+U+rVV10 can choose the wrong magnetic order, or give one to a crystal that really has none."], "caution": "The crystal's structure or ground state is in some doubt; see the notes after the results.", "values": {"filled_shells": {"Mn 3d": {"electrons_per_atom": 4.5, "centre_eV": -4.21, "lower_mark_eV": -5.5, "upper_mark_eV": -0.8}, "F 2p": {"electrons_per_atom": 5.4, "centre_eV": -2.31, "lower_mark_eV": -4.7, "upper_mark_eV": -0.7}}, "shares_within_0.3_eV_of_the_valence_band_top_percent": {"F 2p": 70, "Mn 3d": 29, "the rest": 1}, "shares_within_0.3_eV_of_the_conduction_band_bottom_percent": {"F 2p": 54, "Mn 3d": 44, "the rest": 1}, "shares_of_the_highest_filled_state_percent": {"F 2p": 71, "Mn 3d": 28, "the rest": 1}, "shares_of_the_lowest_empty_state_percent": {"F 2p": 52, "Mn 3d": 47, "the rest": 1}, "other_spins_edge_below_the_valence_band_top_eV": 0.42, "other_spins_edge_above_the_conduction_band_bottom_eV": 2.14, "top_and_bottom_have_opposite_spins": false}, "structure": {"cell": {"a": 5.25, "b": 7.877, "c": 7.502}, "sites": [["Mn", "4c", 0.264, 0.25, 0.0783], ["F", "4c", 0.0888, 0.25, 0.3047], ["F", "4c", 0.4257, 0.25, 0.8833], ["F", "4c", 0.4804, 0.25, 0.5305], ["F", "8d", 0.2273, 0.536, 0.6191]], "relaxed_in": "r²SCAN+U+rVV10 (U = 1.7 eV on Mn)", "starting_structure": "a guess, made by putting other elements into another crystal's structure, and relaxing or resizing it with learned potentials"}, "ground_state": {"method": "r²SCAN+U+rVV10", "program": "our DFT code", "energy_above_hull_meV_per_atom": 74, "magnetic_order": "ferromagnetic"}, "notes_on_the_results": {"notes": ["The remaining notes are on the crystal's structure and ground state.", "Another structure of this formula, one built by analogy with a form of CrF₅, in space group Pbcm, lies 16 meV per atom below the crystal.", "The electrons with a U may settle in several states, and this is the lowest that a search found in this cell."]}, "run_times": {"this_property": ["Our DFT code, r²SCAN+U+rVV10 single point with density of states (24 atoms, 96 k-points, 616-point k-mesh for the density of states, spin-polarised): 89 s on 16 vCPUs (AMD EPYC)."]}}